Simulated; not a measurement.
{"formula": "RbFe(HPO3)2", "space_group": "P6_3mc", "property": "effective masses", "method": {"name": "r²SCAN+U without spin–orbit coupling or phonons, as the bare bands' conductivity masses, averaged over each edge's carriers at 300 K", "program": "The DFT code and BoltzTraP2 26.3.1"}, "notes": ["A carrier's mass is the harmonic mean over directions.", "The distance to the next band is the least at one k-point, among the states within 0.1 eV of the edge.", "The masses are averaged over magnetic domains.", "The moments are held in their order, which a real crystal may have lost at 300 K. Another order, even of nearly the same energy, can halve or double a heavy mass.", "Values are capped at 50 mₑ. A heavier mass is only rough, and the interpolation's noise can make it far too light.", "These masses can depend strongly on the U, and with the same U two codes differed by a quarter in one of our tests. Real carriers in such a crystal may hop as small polarons, which are left out.", "The remaining notes are on the crystal's structure and ground state.", "In our tests on oxides, the gap in r²SCAN with a U missed measured ones by 0.5 eV on average, and was about as often too wide as too narrow.", "r²SCAN+U can choose the wrong magnetic order, or give one to a crystal that really has none."], "caution": "Some of these results are doubtful; see the notes after them.", "values": {"electron_mass_mₑ": 6.9, "electron_masses_by_direction_mₑ": {"in the ab plane": 4.6, "along c": "over 50"}, "electron_density_of_states_mass_mₑ": 12, "effective_density_of_conduction_states_at_300_K_per_cm3": 1e+21, "distance_to_the_next_conduction_band_of_its_spin_eV": 0.0, "hole_mass_mₑ": 2.1, "hole_masses_by_direction_mₑ": {"in the ab plane": 1.4, "along c": "over 50"}, "hole_density_of_states_mass_mₑ": 3.9, "effective_density_of_valence_states_at_300_K_per_cm3": 1.9e+20, "distance_to_the_next_valence_band_of_its_spin_eV": 0.0}, "structure": {"cell": {"a": 5.357, "c": 12.729}, "sites": [["Rb", "2b", "1/3", "2/3", 0], ["Fe", "2b", "1/3", "2/3", 0.2948], ["H", "2a", 0, 0, 0.24], ["H", "2b", "1/3", "2/3", 0.5602], ["P", "2a", 0, 0, 0.3492], ["P", "2b", "1/3", "2/3", 0.6705], ["O", "6c", 0.1569, 0.8431, 0.3875], ["O", "6c", 0.4917, 0.5083, 0.7016]], "relaxed_in": "r²SCAN+U (U = 2.5 eV on Fe)", "starting_structure": "a calculated one from the Materials Cloud three-dimensional crystals database, as copied in the data set Massive Atomic Diversity"}, "ground_state": {"method": "r²SCAN+U", "program": "dft", "energy_above_hull_meV_per_atom": 26, "magnetic_order": "antiferromagnetic"}, "notes_on_the_results": {"notes": ["Electrons: 4.64 mₑ in the ab plane and 580 along c, with a harmonic mean of 6.93. Their density-of-states mass, with all bands and valleys, is 11.9 mₑ. At the edge's own wavevector, the next band of its spin lies 0.01 eV higher. Among the states within 0.1 eV of the edge, that vertical distance falls to zero.", "Holes: 1.37 mₑ in the ab plane and 610 along c, with a harmonic mean of 2.05. Their density-of-states mass, with all bands and valleys, is 3.90 mₑ. At the edge's own wavevector, the next band of its spin lies 0.01 eV lower. Among the states within 0.1 eV of the edge, that vertical distance falls to zero.", "The magnetic cell is twice as large as the crystal's primitive cell. That folds the bands, so the next band can be the same one, brought from another wavevector."], "on_the_method": {"known_error": "We have no test on magnets or on bands as narrow as its electrons', whose masses depend strongly on the functional and the U, and whose real carriers often hop as small polarons."}}, "run_times": {"this_property": ["r²SCAN+U single point with band energies, 6 runs (48 atoms, 72 k-points, spin-polarised): from 45 s (bands at 1 k-point) to 7.8 min (bands at 320 k-points) on 16 vCPUs (AMD EPYC), summing to 22 min.", "BoltzTraP2, band interpolation and Boltzmann transport (48 atoms, 24 bands, 212 irreducible k-points): 5 s on 4 vCPUs (AMD EPYC).", "Together these used 5.9 vCPU-hours."]}}